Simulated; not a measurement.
{"series": "Exchange of hydroxide, oxide or water for H₄SiO₄, to give V(V) with n × silicate, at a net charge of +1", "what_changes": "the number of ligands, n", "about": "These values are gathered from the members' own records, and the series may have further members that aren't given here. A pair of members is compared in the methods that have both. The methods disagree on it if two put it in opposite orders, each by more than any stated margin, and it's otherwise too close to tell if one is within that margin. Signs are counted likewise. A percentage is null where the mean size is within the margin. Agreement between methods doesn't show that they're right.", "quantities": [{"quantity": "log₁₀ K of exchange, with 12 outer waters", "methods_and_checks": ["Single points in def2-TZVPD and SMD water, with any CCSD(T) in a local approximation (DLPNO) and near its basis limit, on B3LYP-D4's structures and vibrations of the lowest forms that a learned potential proposed, at 25 °C. Any CCSD(T) has ωB97M-V's outer waters. All methods share their arrangements, which scatter by about 6 kJ/mol a solute, so small differences between members may be chance. We found too few measured constants of this sort to check it. As a rough guide, this is the check of our binding constants. Against 553 binding constants that were measured, or follow from measured constants, ωB97M-V's values with 12 outer waters were 2.5 powers of ten off on average (50% of their mean size), with a mean error of +1.8.", {"for": ["n = 1"], "about": "The local approximation can err more for a metal's oxo ions than for other species. On seven such reactions it was within 0.04 eV of canonical CCSD(T) for four, and off by 1.0, 2.2 and 2.3 powers of ten for the rest, the last being for HMnO₄'s pKa with no outer waters, which it puts at −2.0 against the canonical −4.3 (about 50% off)."}], "members": [{"member": "n = 1", "note": "[VO₂(H₂O)₄]⁺ + H₄SiO₄ ⇌ [VO(H₃SiO₄)(OH)(H₂O)₃]⁺ + H₂O.", "ωB97M-V": -3.2, "PBE0-D3(BJ)": -3.0, "r²SCAN-D4": -3.5}, {"member": "n = 2", "note": "[VO(H₃SiO₄)(OH)(H₂O)₃]⁺ + H₄SiO₄ ⇌ [VO(H₃SiO₄)₂(H₂O)₃]⁺ + H₂O.", "ωB97M-V": 0.1, "PBE0-D3(BJ)": 0.1, "r²SCAN-D4": 0.1}]}, {"quantity": "log₁₀ K of exchange, with no outer waters", "methods_and_checks": ["Single points in def2-TZVPD and SMD water, with any CCSD(T) in a local approximation (DLPNO) and near its basis limit, on B3LYP-D4's structures and vibrations of the lowest forms that a learned potential proposed, at 25 °C. Each species' form was chosen by ωB97M-V, allowing for outer waters, and so needn't be its lowest without them, or in another method. We found too few measured constants of this sort to check it. As a rough guide, this is the check of our binding constants. Against 553 binding constants that were measured, or follow from measured constants, ωB97M-V's values with no outer waters were 9.3 powers of ten off on average (185% of their mean size), with a mean error of +9.3.", {"for": ["n = 1"], "about": "The local approximation can err more for a metal's oxo ions than for other species. On seven such reactions it was within 0.04 eV of canonical CCSD(T) for four, and off by 1.0, 2.2 and 2.3 powers of ten for the rest, the last being for HMnO₄'s pKa with no outer waters, which it puts at −2.0 against the canonical −4.3 (about 50% off)."}], "members": [{"member": "n = 1", "note": "[VO₂(H₂O)₄]⁺ + H₄SiO₄ ⇌ [VO(H₃SiO₄)(OH)(H₂O)₃]⁺ + H₂O.", "ωB97M-V": 0.0, "PBE0-D3(BJ)": 1.0, "r²SCAN-D4": 1.7, "LC-ωPBE-D3(BJ)": -0.1}, {"member": "n = 2", "note": "[VO(H₃SiO₄)(OH)(H₂O)₃]⁺ + H₄SiO₄ ⇌ [VO(H₃SiO₄)₂(H₂O)₃]⁺ + H₂O.", "ωB97M-V": -0.9, "PBE0-D3(BJ)": -0.2, "r²SCAN-D4": -0.3, "LC-ωPBE-D3(BJ)": -0.5}]}, {"quantity": "the product's shortest bond from the centre to that ligand, in Å", "methods_and_checks": ["B3LYP-D4 in C-PCM water, with no outer waters. Each species' form was chosen by ωB97M-V, allowing for outer waters, and so needn't be its lowest without them, or in another method."], "members": [{"member": "n = 1", "note": "In [VO(H₃SiO₄)(OH)(H₂O)₃]⁺.", "B3LYP-D4": 1.792}, {"member": "n = 2", "note": "In [VO(H₃SiO₄)₂(H₂O)₃]⁺.", "B3LYP-D4": 1.776}]}]}